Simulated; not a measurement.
{"formula": "Sr2FeSbO6", "space_group": "P-1", "property": "refractive index and optical absorption", "method": {"name": "r²SCAN+U by independent particles, moved to HSE06's gap, without excitons, local fields, phonons or spin–orbit coupling", "program": "dft", "known_error": "We have no test on magnets, and in our tests on 54 other crystals with direct gaps over 1.2 eV, it missed the refractive index measured below the gap by 3% on average."}, "notes": ["In a magnet one shift for all transitions is crude, and those within an ion's own shell, which colour many such crystals, are missing. If p, d or f levels of Sb form a band edge, spin–orbit coupling mixes them, which can brighten a weak or forbidden transition, though not one that parity forbids.", "The onsets share the error of HSE06's gap. In our tests on 44 magnetic insulators of 3d metals, HSE06 missed the measured gap, mostly an edge of absorption, by 0.7 eV on average, and was usually too wide.", "The remaining notes are on the crystal's structure and ground state.", "The crystal's structure is within 0.1 Å of space group C2/m.", "In our tests on oxides, the gap in r²SCAN with a U missed measured ones by 0.5 eV on average, and was about as often too wide as too narrow.", "r²SCAN+U can choose the wrong magnetic order, or give one to a crystal that really has none."], "values": {"refractive_index_at_long_wavelengths": 2.02, "electronic_permittivity": 4.08, "refractive_index_at_589_nm": 2.08, "refractive_index_at_589_nm_by_polarisation": {"at 13° from c": 2.07, "at 15° from b": 2.07, "at 62° from a": 2.09}, "birefringence_at_long_wavelengths": 0.018, "birefringence_at_589_nm": 0.02, "abbe_number": 22, "onset_of_direct_absorption_at_1_per_μm_eV": 3.93, "onset_above_band_gap_eV": 0.45, "onset_of_direct_absorption_at_10_per_μm_eV": 4.13, "direct_absorption_at_589_nm_per_μm": 0, "efficiency_of_an_ideal_solar_cell_0.5_μm_thick_by_direct_absorption_percent": 0.1}, "structure": {"cell": {"a": 5.601, "b": 5.602, "c": 5.603, "alpha": 89.69, "beta": 60.04, "gamma": 60.01}, "sites": [["Sr", "2i", 0.4976, 0.7527, 0.2524], ["Fe", "1a", 0, 0, 0], ["Sb", "1g", 0, 0.5, 0.5], ["O", "2i", 0.0017, 0.7751, 0.7185], ["O", "2i", 0.0483, 0.6964, 0.2009], ["O", "2i", 0.4956, 0.2267, 0.2776]], "relaxed_in": "r²SCAN+U (U = 2.5 eV on Fe)", "starting_structure": "a calculated one from the Alexandria database"}, "ground_state": {"method": "r²SCAN+U", "program": "dft", "energy_above_hull_meV_per_atom": 0, "magnetic_order": "antiferromagnetic"}, "notes_on_the_results": {"notes": ["Every transition is moved up by 0.99 eV, which makes the least direct gap 3.56 eV, as in HSE06. The band gap in HSE06 is 3.48 eV, and without phonons nothing is absorbed between the two.", "The transition across r²SCAN+U's least direct gap is forbidden or nearly so: its Kane energy 2|p|²/m is under 0.01 eV. The first transition at that point whose mean Kane energy is 1 eV or more lies 1.50 eV higher.", "Direct absorption that is under 1 per μm, but can still matter in a thick piece, begins at the least direct gap of 3.56 eV.", "The polarisations' onsets lie close together: their spread, from where one reaches 1 per μm to where all do, is 0.08 eV.", "Up to 11 eV, the mean ε₂, smoothed by 0.1 eV, has peaks of 3.6 at 5.1 eV, 2.3 at 7.2 eV and 5.0 at 9.9 eV.", "The remaining notes are on the crystal's structure and ground state.", "The crystal's relaxation began in space group R-3 with 10 atoms in the primitive cell, and didn't keep that symmetry."]}, "run_times": {"this_property": ["HSE06 single point with band energies (20 atoms, 36 k-points, bands at 7 k-points, spin-polarised): 48 s on 16 vCPUs (AMD EPYC).", "r²SCAN+U single point with independent-particle optics (20 atoms, 150 k-points, 75-point k-mesh for the optics, 173 bands, k·p interpolation between the k-points, spin-polarised): 74 s on 16 vCPUs (AMD EPYC).", "r²SCAN+U single point with independent-particle optics (20 atoms, 150 k-points, 1 k-point for the optics, 61 empty bands, spin-polarised): 49 s on 16 vCPUs (AMD EPYC).", "Together these used 46 vCPU-minutes."]}}